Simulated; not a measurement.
{"formula": "W2MoTe6", "space_group": "P3m1", "property": "lattice thermal conductivity", "of": {"temperature_K": 300}, "method": {"name": "harmonic phonons by finite displacements in r²SCAN+rVV10", "program": "Our DFT code for the forces and phonopy 4.13 for the interpolation, with our own scripts for the force constants and sums", "known_error": "In our tests of r²SCAN, 11 of 136 crystals with a measured structure had an imaginary mode, and in 7 crystals whose lowest mode was at 20i to 73i cm⁻¹, VASP's lay within 9 cm⁻¹ of it."}, "notes": ["The values leave out spin–orbit coupling.", "The remaining notes are on the crystal's structure and ground state.", "Without spin–orbit coupling, a narrow gap in r²SCAN+rVV10 of a compound of Sb, Te, Hg or Tl can be too wide as well as too narrow.", "With spin–orbit coupling a gap in r²SCAN+rVV10 is usually too narrow, so it needn't be nearer the real one than the gap without."], "caution": "Some of these results are doubtful; see the notes after them.", "structure": {"cell": {"a": 3.538, "c": 22.046}, "sites": [["W", "1a", 0, 0, 0], ["W", "1b", "1/3", "2/3", 0.3224], ["Mo", "1a", 0, 0, 0.6445], ["Te", "1a", 0, 0, 0.2408], ["Te", "1a", 0, 0, 0.404], ["Te", "1b", "1/3", "2/3", 0.0816], ["Te", "1b", "1/3", "2/3", 0.563], ["Te", "1b", "1/3", "2/3", 0.7259], ["Te", "1b", "1/3", "2/3", 0.9184]], "relaxed_in": "r²SCAN+rVV10", "starting_structure": "a calculated one from the Alexandria database"}, "values": {"conductivity_W_per_m_K": null}, "ground_state": {"method": "r²SCAN+rVV10", "program": "our DFT code", "energy_above_hull_meV_per_atom": 32, "magnetic_order": "none"}, "notes_on_the_results": {"notes": ["No conductivity was calculated, since the Boltzmann equation needs every phonon to be real.", "There are imaginary modes at 1 of the 4 wavevectors that were calculated. The lowest calculated mode is 8i cm⁻¹ at A. It has 63% of its kinetic energy on Te and 27% on W, and moves the atoms mostly perpendicular to c. So the crystal would probably distort at 0 K, unless zero-point motion prevents it. Heat can make such a structure stable, which harmonic phonons can't show."]}, "run_times": {"this_property": ["Our DFT code, r²SCAN+rVV10 single point (9 atoms, 288 k-points): 30 s on 4 vCPUs (Intel Xeon).", "Our DFT code, r²SCAN+rVV10 single point, 63 runs: from 13 s (9 atoms, 288 k-points) to 75 s (18 atoms, 144 k-points) on 16 vCPUs, summing to 43 min.", "Our DFT code, r²SCAN DFPT permittivity and Born charges with their ground state (9 atoms, 144 k-points, further k-points of its own for the field's response): 48 s on 16 vCPUs (Intel Xeon).", "phonopy, phonon spectrum and thermal properties from given force constants (9 atoms): 2 s on 4 vCPUs (AMD EPYC).", "phonopy, phonon density of states from given force constants (9 atoms): 1 s on 4 vCPUs (AMD EPYC).", "Together these used 12 vCPU-hours."]}}